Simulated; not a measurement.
{"series": "Ir(PF3)4*, on the clean faces of conductors", "what_changes": "the face", "about": "These values are gathered from the members' own records, and the series may have further members that aren't given here. A pair of members is compared in the methods that have both. The methods disagree on it if two put it in opposite orders, each by more than any stated margin, and it's otherwise too close to tell if one is within that margin. Signs are counted likewise. A percentage is null where the mean size is within the margin. Agreement between methods doesn't show that they're right.", "quantities": [{"quantity": "the energy of Ir(solid) + 12 HF(g) + 4 PH3(g) → Ir(PF3)4* + 12 H2(g), in eV", "methods_and_checks": ["Plane-wave PAW DFT. rev-vdW-DF2 made the structures and vibrations, from starts that learned potentials proposed, and r²SCAN+rVV10, optB88-vdW and RPBE are single points on those structures. optB88-vdW is close kin to rev-vdW-DF2, so their agreement shows little, and RPBE has no dispersion, so it binds large fragments too weakly. A star marks what is adsorbed. Each fragment is alone in its cell on a clean face, where a film that grows is crowded and rough. Energies are electronic, with no zero-point energy unless they say so. Against 9 binding energies of H, O and small molecules on Ru, Rh and Ir, derived from measurements, the mean absolute error was 0.33 eV (29% of the mean size) in rev-vdW-DF2, 0.49 (43%) in r²SCAN+rVV10, 0.33 (29%) in optB88-vdW and 0.29 (25%) in RPBE. In rev-vdW-DF2, all of them were too strong. RPBE's error is mostly that of NH₃ and two alkanes, which it binds too weakly or not at all. In rev-vdW-DF2, 7 differences between them of over 0.2 eV (0.61 on average) were 25% off, and 100% had the right sign. So rev-vdW-DF2 missed our pass mark (0.2 eV and 25%, with differences under 50% off and 85% right in sign). Trends between faces are barely tested. No measured case had a halogen, a precursor or a large ligand, or was on Mo or a compound. In all 26 whole reactions that were checked against tabulated enthalpies (of metal halides, carbonyls and RuO₄), all four methods put the way from the gaseous precursor to the film too far uphill, by a mean 1.6 to 1.9 eV a molecule (47% to 57% of the mean size). Their spread doesn't show this error, and how it's shared among the steps is unknown."], "members": [{"member": "Ir(111)", "note": "In DFT 1 of its 3 starts didn't stay whole, and the lowest of those became Ir(PF2)(PF3)2* + PF3* + F*, so this minimum may be a high and short-lived one, whose energy is no guide to how strongly the face binds it.", "rev-vdW-DF2": -8.85, "r²SCAN+rVV10": -10.86, "optB88-vdW": -9.38, "RPBE": -4.32}, {"member": "IrAl(110)", "note": "In DFT 2 of its 3 starts didn't stay whole, and the lowest of those became Ir(PF2)(PF3)2* + PF3* + F*, so this minimum may be a high and short-lived one, whose energy is no guide to how strongly the face binds it.", "rev-vdW-DF2": -8.76, "r²SCAN+rVV10": -10.16, "optB88-vdW": -9.34, "RPBE": -4.77}, {"member": "IrSi(011)", "note": "In DFT 2 of its 4 starts didn't stay whole, and the lowest of those became Ir(PF3)3* + PF2* + F*, so this minimum may be a high and short-lived one, whose energy is no guide to how strongly the face binds it.", "rev-vdW-DF2": -8.68, "r²SCAN+rVV10": -10.08, "optB88-vdW": -9.35, "RPBE": -4.66}], "agreement": {"margin": 0.05, "all methods but RPBE": {"on_each_member's_sign": {"agree": 3, "disagree": 0}, "on_each_pair's_order": {"agree": 0, "disagree": 0, "too_close_to_tell": 3}}, "all methods": {"on_each_member's_sign": {"agree": 3, "disagree": 0}, "on_each_pair's_order": {"agree": 0, "disagree": 2, "too_close_to_tell": 1}}, "r²SCAN+rVV10 against rev-vdW-DF2": {"on_each_member's_sign": {"agree": 3, "disagree": 0}, "on_each_pair's_order": {"agree": 3, "disagree": 0}, "mean_difference": -1.6, "mean_absolute_difference_as_percent_of_the_mean_size": 18.3, "mean_absolute_difference_in_changes_between_members_as_percent_of_their_mean_size": 358.8}, "optB88-vdW against rev-vdW-DF2": {"on_each_member's_sign": {"agree": 3, "disagree": 0}, "on_each_pair's_order": {"agree": 0, "disagree": 0, "too_close_to_tell": 3}, "mean_difference": -0.593, "mean_absolute_difference_as_percent_of_the_mean_size": 6.8, "mean_absolute_difference_in_changes_between_members_as_percent_of_their_mean_size": 82.4}, "RPBE against rev-vdW-DF2": {"on_each_member's_sign": {"agree": 3, "disagree": 0}, "on_each_pair's_order": {"agree": 1, "disagree": 2}, "mean_difference": 4.18, "mean_absolute_difference_as_percent_of_the_mean_size": 47.7, "mean_absolute_difference_in_changes_between_members_as_percent_of_their_mean_size": 317.6}}}]}